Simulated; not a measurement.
{"series": "Ions by the loss of CO from Ru(allyl)I(CO)ₙ, in the gas", "what_changes": "the number of CO ligands, n", "about": "These values are gathered from the members' own records, and the series may have further members that aren't given here. A pair of members is compared in the methods that have both. The methods disagree on it if two put it in opposite orders, each by more than any stated margin, and it's otherwise too close to tell if one is within that margin. Signs are counted likewise. A percentage is null where the mean size is within the margin. Agreement between methods doesn't show that they're right.", "quantities": [{"quantity": "the threshold at 0 K of dissociative ionisation, in eV", "methods_and_checks": ["A threshold is the least energy that an electron has to bring for the parts at rest, with no barrier or resonance calculated, and a negative one means that the step gives out energy. Single points in PySCF, in a triple-zeta basis with diffuse functions (quadruple zeta for CCSD(T)), on ωB97X-D3(BJ) structures, with a shared spin–orbit shift and, unless the value is vertical, zero-point energy. A member may never have been made. Each ion has the lowest form that any start reached. Other isomers weren't searched for, and may lie lower. The check that follows covers only the members that are marked as within it. On 16 measured thresholds of dissociative ionisation (of halomethanes, three hydrides and three carbonyls), ωB97M-V is off by a mean of 0.25 eV (2.1%), which passes the limit of 3% that was set beforehand, as do its trends."], "members": [{"member": "e⁻ + Ru(allyl)I(CO) → Ru(allyl)I⁺ + CO + 2 e⁻", "note": "The methods disagree on the spin of Ru(allyl)I⁺: the quartet is lower in PBE0-D3(BJ) and r²SCAN-D4, by up to 0.13 eV. The relaxed Ru(allyl)I⁺ is taken as the doublet in every method.", "ωB97M-V": 9.63, "PBE0-D3(BJ)": 9.93, "r²SCAN-D4": 10.1, "B2GP-PLYP-D3(BJ)": 10.07, "CCSD(T)": 9.87}, {"member": "e⁻ + Ru(allyl)I(CO)2 → Ru(allyl)I(CO)⁺ + CO + 2 e⁻", "ωB97M-V": 9.24, "PBE0-D3(BJ)": 9.36, "r²SCAN-D4": 9.44, "B2GP-PLYP-D3(BJ)": 9.44}, {"member": "e⁻ + Ru(allyl)I(CO)3 → Ru(allyl)I(CO)2⁺ + CO + 2 e⁻", "ωB97M-V": 9.2, "PBE0-D3(BJ)": 9.32, "r²SCAN-D4": 9.31, "B2GP-PLYP-D3(BJ)": 9.38}], "agreement": {"margin": 0.05, "all methods": {"on_each_member's_sign": {"agree": 3, "disagree": 0}, "on_each_pair's_order": {"agree": 2, "disagree": 0, "too_close_to_tell": 1}}, "PBE0-D3(BJ) against ωB97M-V": {"on_each_member's_sign": {"agree": 3, "disagree": 0}, "on_each_pair's_order": {"agree": 2, "disagree": 0, "too_close_to_tell": 1}, "mean_difference": 0.18, "mean_absolute_difference_as_percent_of_the_mean_size": 1.9, "mean_absolute_difference_in_changes_between_members_as_percent_of_their_mean_size": 41.9}, "r²SCAN-D4 against ωB97M-V": {"on_each_member's_sign": {"agree": 3, "disagree": 0}, "on_each_pair's_order": {"agree": 2, "disagree": 0, "too_close_to_tell": 1}, "mean_difference": 0.26, "mean_absolute_difference_as_percent_of_the_mean_size": 2.8, "mean_absolute_difference_in_changes_between_members_as_percent_of_their_mean_size": 83.7}, "B2GP-PLYP-D3(BJ) against ωB97M-V": {"on_each_member's_sign": {"agree": 3, "disagree": 0}, "on_each_pair's_order": {"agree": 2, "disagree": 0, "too_close_to_tell": 1}, "mean_difference": 0.273, "mean_absolute_difference_as_percent_of_the_mean_size": 2.9, "mean_absolute_difference_in_changes_between_members_as_percent_of_their_mean_size": 60.5}}}, {"quantity": "the threshold at 0 K of dissociative attachment, with the electron on what remains, in eV", "methods_and_checks": ["A threshold is the least energy that an electron has to bring for the parts at rest, with no barrier or resonance calculated, and a negative one means that the step gives out energy. Single points in PySCF, in a triple-zeta basis with diffuse functions (quadruple zeta for CCSD(T)), on ωB97X-D3(BJ) structures, with a shared spin–orbit shift and, unless the value is vertical, zero-point energy. A member may never have been made. Each ion has the lowest form that any start reached. Other isomers weren't searched for, and may lie lower. Thresholds of attachment aren't checked against measurements."], "members": [{"member": "e⁻ + Ru(allyl)I(CO) → Ru(allyl)I⁻ + CO", "ωB97M-V": -0.13, "PBE0-D3(BJ)": 0.34, "r²SCAN-D4": 0.61, "B2GP-PLYP-D3(BJ)": 0.43, "CCSD(T)": 0.14}, {"member": "e⁻ + Ru(allyl)I(CO)2 → Ru(allyl)I(CO)⁻ + CO", "ωB97M-V": -0.75, "PBE0-D3(BJ)": -0.48, "r²SCAN-D4": -0.32, "B2GP-PLYP-D3(BJ)": -0.48}, {"member": "e⁻ + Ru(allyl)I(CO)3 → Ru(allyl)I(CO)2⁻ + CO", "ωB97M-V": -0.72, "PBE0-D3(BJ)": -0.56, "r²SCAN-D4": -0.61, "B2GP-PLYP-D3(BJ)": -0.49}], "agreement": {"margin": 0.05, "all methods": {"on_each_member's_sign": {"agree": 2, "disagree": 1}, "on_each_pair's_order": {"agree": 2, "disagree": 0, "too_close_to_tell": 1}}, "PBE0-D3(BJ) against ωB97M-V": {"on_each_member's_sign": {"agree": 2, "disagree": 1}, "on_each_pair's_order": {"agree": 2, "disagree": 0, "too_close_to_tell": 1}, "mean_difference": 0.3, "mean_absolute_difference_as_percent_of_the_mean_size": 56.2, "mean_absolute_difference_in_changes_between_members_as_percent_of_their_mean_size": 50.0}, "r²SCAN-D4 against ωB97M-V": {"on_each_member's_sign": {"agree": 2, "disagree": 1}, "on_each_pair's_order": {"agree": 2, "disagree": 0, "too_close_to_tell": 1}, "mean_difference": 0.427, "mean_absolute_difference_as_percent_of_the_mean_size": 80.0, "mean_absolute_difference_in_changes_between_members_as_percent_of_their_mean_size": 101.6}, "B2GP-PLYP-D3(BJ) against ωB97M-V": {"on_each_member's_sign": {"agree": 2, "disagree": 1}, "on_each_pair's_order": {"agree": 2, "disagree": 0, "too_close_to_tell": 1}, "mean_difference": 0.353, "mean_absolute_difference_as_percent_of_the_mean_size": 66.2, "mean_absolute_difference_in_changes_between_members_as_percent_of_their_mean_size": 53.2}}}]}